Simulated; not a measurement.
{"formula": "CsI", "space_group": "Fm-3m", "property": "orbital make-up of the electronic states", "method": {"name": "r²SCAN+rVV10, with Löwdin's projections of the states", "program": "our DFT code", "known_error": "In our tests on 61 crystals, our DFT code and VASP agreed within 0.05 eV on a centre and 1 point on a share nine times in ten, but another choice of orbitals often changes a share by 10 to 60% of itself, and typically moves a centre by 0.1 eV, or by 0.3 for an early metal's d and 0.7 for a metal's p."}, "notes": ["Our DFT code projects the states on free atoms' orbitals, made orthogonal by Löwdin's method, and our own script averages over energy, so counts and shares are approximate.", "A shell's centre is the mean energy of the middle 80% of its filled states, over all its element's atoms, and its marks are the means around their 10% and 90% points. Its count includes its share of the bonds, so a formally empty shell has one too.", "Energies are from the valence-band top, and states are counted down to −17 eV. A shell may have gaps between its marks, so its centre is a mean and needn't be a level. Weight in a distant band can pull a mark far out, and the centre too.", "The shares of the highest filled and the lowest empty state are means over any states that are degenerate with them. Those within 0.3 eV can differ, since a flatter band nearby can outweigh that state.", "The empty d shell of Cs isn't projected on, so the other atoms' shares take in part of that weight.", "These states are calculated without spin–orbit coupling, which would split Cs 5p and I 5p.", "The remaining notes are on the crystal's structure and ground state.", "A real form can lie above another if it is made at high pressure or temperature. DFT can also misrank two forms, as r²SCAN puts rutile above anatase, and hcp Co above bcc.", "The gap of a halide in r²SCAN+rVV10 is typically 25 to 35% too narrow, by our tests.", "With spin–orbit coupling a gap in r²SCAN+rVV10 is usually too narrow, so it needn't be nearer the real one than the gap without."], "caution": "Some of these results are doubtful; see the notes after them.", "values": {"filled_shells": {"Cs 5p": {"electrons_per_atom": 6.0, "centre_eV": -6.81, "lower_mark_eV": -6.9, "upper_mark_eV": -6.7}, "I 5p": {"electrons_per_atom": 5.8, "centre_eV": -0.32, "lower_mark_eV": -0.6, "upper_mark_eV": -0.1}}, "shares_within_0.3_eV_of_the_valence_band_top_percent": {"I 5p": 97, "the rest": 3}, "shares_within_0.3_eV_of_the_conduction_band_bottom_percent": {"I 5p": 2, "the rest": 98}, "shares_of_the_highest_filled_state_percent": {"I 5p": 98, "the rest": 2}, "shares_of_the_lowest_empty_state_percent": {"the rest": 100}}, "structure": {"cell": {"a": 7.674}, "sites": [["Cs", "4a", 0, 0, 0], ["I", "4b", 0.5, 0.5, 0.5]], "relaxed_in": "r²SCAN+rVV10", "starting_structure": "a calculated one from the Materials Project"}, "ground_state": {"method": "r²SCAN+rVV10", "program": "our DFT code", "energy_above_hull_meV_per_atom": 41, "magnetic_order": "none"}, "notes_on_the_results": {"notes": ["The highest energy at which Cs 5p holds most of the states is −6.70 eV, and the next band begins 5.85 eV above that.", "The rest of the states lies in shells that aren't named, such as most elements' outer s, or in no orbital, as between the atoms. At the conduction-band bottom it is so large that the named shells are a poor description. Most metals' empty p shells aren't projected on, so their neighbours' counts and shares take in part of that weight.", "The remaining notes are on the crystal's structure and ground state.", "The crystal lies 41 meV per atom above another structure of this formula, a measured one (COD 9008790) in space group Pm-3m."]}, "run_times": {"this_property": ["Our DFT code, r²SCAN+rVV10 single point with density of states (2 atoms, 6×6×6 k-mesh, 13×13×13 k-mesh for the density of states): 7 s on 4 vCPUs (AMD EPYC)."]}}